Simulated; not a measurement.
{"formula": "Ni2Cu", "space_group": "I4/mmm", "property": "electric field gradients and quadrupole couplings", "method": {"name": "r²SCAN", "program": "our DFT code", "known_error": "In our tests on 74 crystals, none a known magnet or with a U, 83 quadrupole couplings lay typically 10% from the measured ones, but small ones can be far off, and in four salts with nearly degenerate d orbitals Fe's Mössbauer splittings were mostly 1.6 to 3 times too large."}, "notes": ["The gradients are for atoms at rest. Vzz is the tensor's principal value of largest size. A coupling is the size of eQVzz/h, for the isotope's tabulated quadrupole moment Q (Stone, IAEA, INDC(NDS)-0833, 2021).", "The gradient at Ni is less sure than the known error says. In our repeats of gradients over 0.3 × 10²¹ V/m² that passed our other checks, our DFT code's and VASP's sizes differed by over a quarter at 17 of 48 sites of Ni and 12 of 44 of Ir, against 4% of all others.", "The gradients are those of the magnetic state, whose order, uneven filling of the orbitals or slight distortion can give a site a gradient or an asymmetry that the structure's symmetry forbids. Where it makes a site's atoms differ, the largest is given. An NQR line leaves out the hyperfine field of that order, which would split it.", "The remaining notes are on the crystal's structure and ground state.", "r²SCAN can give a metal moments that are too large, or that the real one lacks, and can choose the wrong order."], "caution": "Some of these results are doubtful; see the notes after them.", "values": {"sites": {"Ni": {"Vzz_1e21_V_per_m2": 0.59, "asymmetry": 0.0, "isotope": "61Ni", "quadrupole_coupling_size_MHz": 2.33, "highest_NQR_line_MHz": 1.16}, "Cu": {"Vzz_1e21_V_per_m2": -0.3, "asymmetry": 0.0, "Vzz_axis": "along c", "isotope": "63Cu", "quadrupole_coupling_size_MHz": 1.6, "highest_NQR_line_MHz": 0.798}}}, "structure": {"cell": {"a": 2.479, "c": 10.564}, "sites": [["Ni", "4e", 0, 0, 0.3289], ["Cu", "2a", 0, 0, 0]], "relaxed_in": "r²SCAN", "starting_structure": "a calculated one from the Alexandria database"}, "ground_state": {"method": "r²SCAN", "program": "our DFT code", "energy_above_hull_meV_per_atom": 43, "magnetic_order": "antiferromagnetic"}, "notes_on_the_results": {"notes": ["At Cu, a coarser mesh of k-points changes the gradient by 7%.", "By Löwdin's projections, Cu's d orbitals hold 9.76 electrons, and dxy + dx²−y² − (dxz + dyz)/2 − dz² is +0.01, with z along the axis of Vzz. These counts move charge from anions to cations, so they compare only between sites with like neighbours, and to about 0.03 electron. A positive imbalance makes Vzz more positive, but uneven p orbitals, which aren't counted, often outweigh it.", "At Ni, a coarser mesh of k-points may change the gradient by up to a quarter, or by 0.04 × 10²¹ V/m² where it is small.", "The remaining notes are on the crystal's structure and ground state.", "Another structure of this formula, one from Alexandria in space group P-3m1, lies 6 meV per atom below the crystal."]}, "run_times": {"this_property": ["Our DFT code, r²SCAN single point with electric field gradients, 2 runs (6 atoms, spin-polarised): 15 s (2,704 k-points) and 55 s (6,250 k-points) on 16 vCPUs (Intel Xeon).", "Our DFT code, r²SCAN single point (6 atoms, 3,200 k-points, spin-polarised): 36 s on 16 vCPUs (Intel Xeon).", "Together these used 28 vCPU-minutes."]}}